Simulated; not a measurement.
{"formula": "Mg3Rh2IrIn3", "space_group": "P-62m", "property": "plasma frequency and Fermi velocity", "method": {"name": "r²SCAN", "program": "The DFT code and BoltzTraP2 26.3.1", "known_error": "In our tests on 28 metals, its plasma frequencies missed the measured ones by 13% in the median and were mostly too high, most of all in the magnets Fe and FeSn, at 1.7 and 2.6 times the measured."}, "notes": ["BoltzTraP2 interpolated the bands from 285 irreducible k-points. The sums over the Fermi surface are at 300 K, without spin–orbit coupling. The plasma frequency is Drude's, unscreened. All electrons are taken to have one mean free path λ, which isn't calculated. Correlations that make electrons heavier are left out."], "structure": {"cell": {"a": 7.589, "c": 3.15}, "sites": [["Mg", "3f", 0.279, 0, 0], ["Rh", "2c", "1/3", "2/3", 0], ["Ir", "1b", 0, 0, 0.5], ["In", "3g", 0.62, 0, 0.5]], "relaxed_in": "r²SCAN", "starting_structure": "a calculated one from the Alexandria database"}, "values": {"plasma_frequency_eV": 4.82, "rms_fermi_velocity_1e5_m_per_s": 5.94, "resistivity_times_mean_free_path_1e-16_ohm_m2": 13.1, "lowest_plasma_frequency_eV": 3.83, "highest_plasma_frequency_eV": 5.25, "resistivity_times_mean_free_path_along_best_axis_1e-16_ohm_m2": 11.4, "resistivity_times_mean_free_path_along_worst_axis_1e-16_ohm_m2": 19.1}, "ground_state": {"method": "r²SCAN", "program": "dft", "energy_above_hull_meV_per_atom": 75, "magnetic_order": "none"}, "notes_on_the_results": {"notes": ["The plasma frequency is 5.25 eV in the ab plane and 3.83 along c, with a root mean square of 4.82. On their own k-mesh, these sums have 0.44 states per eV and atom at the Fermi level.", "The resistivity times λ is 11.4 × 10⁻¹⁶ Ω m² in the ab plane and 19.1 along c, with a harmonic mean of 13.1."]}, "run_times": {"this_property": ["r²SCAN single point with band energies, 2 runs (9 atoms, 351 k-points): 21 s (bands at 56 k-points) and 29 s (bands at 132 k-points) on 4 vCPUs (AMD EPYC).", "r²SCAN single point with band energies, 3 runs (9 atoms, 351 k-points): from 17 s to 21 s (both of those: bands at 320 k-points) on 16 vCPUs (AMD EPYC), summing to 56 s.", "BoltzTraP2, band interpolation and Boltzmann transport, 3 runs (9 atoms, 6 bands): from 7 s (56 irreducible k-points) to 11 s (285 irreducible k-points) on 4 vCPUs (AMD EPYC), summing to 29 s.", "Together these used 20 vCPU-minutes."]}}